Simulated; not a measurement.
{"formula": "Co2FeAl", "space_group": "Fm-3m", "property": "magnetic ground state among collinear orders", "method": {"name": "r²SCAN", "program": "dft", "known_error": "On metals of V to Ni other than oxides and halides in our tests, it told rightly whether a magnet has a net moment or is an antiferromagnet in 82 of 96, made strong magnets' net moments 14% too large on average, and gave moments to 13 of 22 that have no magnetic order."}, "notes": ["The moments are spins alone, and a site's is that within a sphere whose radius is about 0.4 of its atom's shortest bond.", "The polarisation is averaged over about 0.1 eV.", "Moments that are too large can reverse the polarisation's sign, as they do in iron.", "In our tests r²SCAN made most magnetic metals' net moments too large, a few by over half. A weak moment can be several times too large, and even a large one may not be real."], "caution": "Some of these results are doubtful; see the notes after them.", "values": {"magnetic_order": "ferromagnetic", "kind_of_order_is_decided_in_this_method": true, "net_moment_μB_per_formula_unit": 5.02, "magnetisation_T": 1.29, "site_moments_μB": {"Co": 1.3, "Fe": 2.93, "Al": -0.09}, "spin_polarisation_at_fermi_level_percent": 64, "list_of_orders": [{"order": "parallel spins", "energy_meV_per_magnetic_atom": 0}, {"order": "spins opposed in 1/4 of the Co–Fe pairs at 2.45 Å and 1/3 of the Co–Co pairs at 2.83 Å", "energy_meV_per_magnetic_atom": 159}, {"order": "spins opposed in 1/4 of the Co–Fe pairs at 2.45 Å and half of the Co–Co pairs at 2.83 Å", "energy_meV_per_magnetic_atom": 180}]}, "measured": ["Measured on CoFe0.5Al0.5 (Pm-3m): ordered moment 1.28 μB (film, 10 nm, for Co, 300 K, XMCD sum rules).", "Measured on CoFe0.5Al0.5 (Pm-3m): ordered moment 2.68 μB (film, 10 nm, for Fe, 300 K, XMCD sum rules).", "Measured: saturation magnetisation 1.23 T (bulk).", "Measured: saturation moment per atom 1.24 μB (bulk).", "Measured: saturation moment per atom 1.32 μB (low temperature compared to Tc, SQUID magnetometry).", "Measured: saturation moment per atom 1.23 μB (L2_1)."], "structure": {"cell": {"a": 5.659}, "sites": [["Co", "8c", 0.25, 0.25, 0.25], ["Fe", "4a", 0, 0, 0], ["Al", "4b", 0.5, 0.5, 0.5]], "relaxed_in": "r²SCAN", "starting_structure": "a calculated one from the Materials Project"}, "ground_state": {"method": "r²SCAN", "program": "dft", "energy_above_hull_meV_per_atom": 0}, "notes_on_the_results": {"notes": ["By their coarse meshes of k-points, the list's energies can be several meV off.", "This is the lowest state found from nine collinear starts. The list's distances and energies, per Co or Fe atom, are from rougher runs with fewer k-points, on the structure relaxed from parallel spins. With the two compared states relaxed and with the full k-points, the best other state of short period lies 177 meV per Co or Fe atom higher. An order that turns over less often, as with two layers up and two down, lies closer to parallel spins, at +159 meV per Co or Fe atom in the rougher runs, but isn't counted as the best other state. The list leaves out further states, from +263 up.", "The minority spin has a gap of 0.68 eV, with the Fermi level within 0.05 eV of its lower edge."]}}